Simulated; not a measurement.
{"formula": "BaTaSe3", "space_group": "P6_3/mmc", "property": "electron–phonon coupling and superconductivity", "method": {"name": "An attempt at harmonic phonons and their coupling to the electrons by linear response in r²SCAN, without spin–orbit coupling", "program": "dft", "known_error": "In our tests, several metals that have been made had an imaginary phonon in PBEsol, and of the 48 that didn't, three had one in r²SCAN."}, "notes": ["The second relaxation and the linear response have no dispersion forces."], "structure": {"cell": {"a": 7.178, "c": 5.85}, "sites": [["Ba", "2c", "1/3", "2/3", 0.25], ["Ta", "2a", 0, 0, 0], ["Se", "6h", 0.8265, 0.653, 0.25]], "relaxed_in": "r²SCAN+rVV10", "starting_structure": "a calculated one from the Materials Project"}, "values": {"electron_phonon_coupling_lambda": null, "superconducting_temperature_K": null}, "ground_state": {"method": "r²SCAN+rVV10", "program": "dft", "energy_above_hull_meV_per_atom": 0, "magnetic_order": "none"}, "notes_on_the_results": {"notes": ["No value is given. In r²SCAN it has an imaginary harmonic phonon, of 4.0i meV at Γ. The crystal may distort, or be held by its atoms' own motion, or the functional may be wrong. A mode this small can also come from too few k-points. In that phonon, Se has 100% of the atoms' mean square displacement. That displacement is 100% in the plane of a and b. Of the mean square motion between Se and its nearest neighbours (Ta), nearly all is across the bonds. The run stops at the first phonon past about 2.5i meV, so any that it hadn't reached may be more strongly imaginary. For the linear response, the crystal was first relaxed again in r²SCAN, where its volume is 2.2% larger. Spin–orbit coupling is left out, which may matter with Ta."]}, "run_times": {"this_property": ["r²SCAN single point, 2 runs (10 atoms): 16 s (4×4×4 k-mesh) and 16 s (441 k-points) on 4 vCPUs (AMD EPYC).", "r²SCAN relaxation (10 atoms, 189 k-points, 5 steps): 12 s on 16 vCPUs (AMD EPYC).", "r²SCAN DFPT electron–phonon coupling with its ground state, Boltzmann resistivity and Eliashberg equations, stopped early after an imaginary phonon (10 atoms, 6×6×6 k-mesh, 2×2×2 q-mesh): 7.9 min on 60 vCPUs (AMD EPYC).", "Together these used 8.0 vCPU-hours."]}}